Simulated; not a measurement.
{"formula": "Cd2Si2AsP3", "space_group": "C2", "property": "point defect", "of": {"defect": "P on As's site"}, "method": {"name": "DD-RSH-CAM supercell at one k-point, with the atoms held where r²SCAN left them after a search in PBEsol, and corrected for its size", "program": "VASP 6.6.1, with our DFT code for the band gap and the permittivities, and pydefect 0.10.1 for the correction", "known_error": "This sort of defect wasn't checked systematically, but donors' levels deeper than 0.1 eV were 0.4 eV from measured ones on average, and anion vacancies' 0.2 eV."}, "notes": ["Charges from +2 to −2 were calculated, in a supercell of 48 atoms whose images lie 10.5 Å apart. There, at one mean-value k-point, away from Γ, VASP relaxed 16 defect structures with PBEsol, and then, with r²SCAN, the best at each charge that the defect held. A relaxation stops, often at its first step in the second functional, once it is predicted to gain under 4 meV more in the first or 8 meV in the second, and that gain is counted. One that runs out of steps may have up to 50 meV left. The size correction (after Kumagai and Oba) uses a static permittivity of 12.1 to 12.8 by axis.", "An electron that might trap itself beside it wasn't sought. Only the nearest neighbours are listed, so longer bonds may be left out.", "The remaining notes are on the crystal's structure and ground state.", "The gap in r²SCAN is typically 20 to 30% too narrow, by our tests."], "values": {"host_band_gap_eV": 1.93, "stable_charges": [0], "transition_levels": []}, "structure": {"cell": {"a": 12.007, "b": 5.73, "c": 5.77, "beta": 118.15}, "sites": [["Cd", "4c", 0.1289, 0, 0.8713], ["Si", "4c", 0.1271, 0.4871, 0.3822], ["As", "2a", 0, 0.7016, 0], ["P", "2b", 0, 0.2861, 0.5], ["P", "4c", 0.2497, 0.2394, 0.2969]], "relaxed_in": "r²SCAN", "starting_structure": "a calculated one from the Open Quantum Materials Database"}, "ground_state": {"method": "r²SCAN", "program": "our DFT code", "energy_above_hull_meV_per_atom": 3, "magnetic_order": "none"}, "notes_on_the_results": {"notes": ["VASP then ran DD-RSH-CAM on one of the defect's structures and on the perfect cell, with the atoms held. Those are the states that were stable in r²SCAN or might become so, and the hybrid hasn't tested any other charge. The valence-band top is the perfect cell's highest level, moved by r²SCAN's step from its k-point to the true top, and the gap of 1.9 eV is DD-RSH-CAM's by our DFT code. DD-RSH-CAM's share of exact exchange falls from 100% at short range to 10% at long range, which is the inverse of the crystal's electronic permittivity, and is half way between at 0.4 Å.", "The defect is neutral at every Fermi level, with no level found in the gap. No positive state was found to be stable in the gap. No negative state was found to be stable in the gap.", "Counting from the valence-band top, the study from r²SCAN's energies, in HSE06's gap of 1.9 eV, has no level in the gap.", "At a charge of 0, it has 2 Si at 2.26 Å and 2 Cd at 2.58 Å, where As had 2 Si at 2.35 Å and 2 Cd at 2.64 Å."]}, "run_times": {"this_property": ["Our DFT code, r²SCAN DFPT permittivity and Born charges with their ground state (8 atoms, 96 k-points, further k-points of its own for the field's response): 41 s on 16 vCPUs (AMD EPYC).", "Our DFT code, RPA@r²SCAN dielectric matrix at one q-point with its ground state (8 atoms, 4 k-points, 730 empty bands, 150 eV screening cutoff): 14 s on 16 vCPUs (AMD EPYC).", "Our DFT code, DD-RSH-CAM single point (8 atoms, 60 k-points): 2.6 min on 16 vCPUs (AMD EPYC).", "Our DFT code, DD-RSH-CAM's screened stand-in single point with band energies (8 atoms, 60 k-points, bands at 5 k-points): 87 s on 16 vCPUs (AMD EPYC).", "Our DFT code, r²SCAN single point (8 atoms, 60 k-points): 8 s on 4 vCPUs (AMD EPYC).", "Our DFT code, HSE06 single point with band energies (8 atoms, 60 k-points, bands at 5 k-points): 96 s on 16 vCPUs (AMD EPYC).", "Our DFT code, r²SCAN single point with band energies (8 atoms, 5×5×5 k-mesh, bands at 4 k-points): 11 s on 4 vCPUs (AMD EPYC).", "Our DFT code, r²SCAN DFPT Γ-point phonons, permittivity and Born charges with their ground state (8 atoms, 96 k-points, further k-points of its own for the field's response): 45 s on 16 vCPUs (AMD EPYC).", "pydefect, finite-size charge corrections, 15 runs: 2 to 3 s each on 4 vCPUs, summing to 32 s.", "Its runs, timed or not, include those on the perfect crystal, and the semilocal search for the defect's structures."]}}